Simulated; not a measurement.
{"formula": "Li5SiP3", "space_group": "Cc", "property": "orbital make-up of the electronic states", "method": {"name": "r²SCAN, with Löwdin's projections of the states", "program": "our DFT code", "known_error": "In our tests on 61 crystals, our DFT code and VASP agreed within 0.05 eV on a centre and 1 point on a share nine times in ten, but another choice of orbitals often changes a share by 10 to 60% of itself, and typically moves a centre by 0.1 eV, or by 0.3 for an early metal's d and 0.7 for a metal's p."}, "notes": ["Our DFT code projects the states on free atoms' orbitals, made orthogonal by Löwdin's method, and our own script averages over energy, so counts and shares are approximate.", "A shell's centre is the mean energy of the middle 80% of its filled states, over all its element's atoms, and its marks are the means around their 10% and 90% points. Its count includes its share of the bonds, so a formally empty shell has one too.", "Energies are from the valence-band top, and states are counted down to −17 eV. A shell may have gaps between its marks, so its centre is a mean and needn't be a level. Weight in a distant band can pull a mark far out, and the centre too.", "The shares of the highest filled and the lowest empty state are means over any states that are degenerate with them. Those within 0.3 eV can differ, since a flatter band nearby can outweigh that state.", "The rest of the states lies in shells that aren't named, such as most elements' outer s, or in no orbital, as between the atoms. Most metals' empty p shells aren't projected on, so their neighbours' counts and shares take in part of that weight.", "The remaining notes are on the crystal's structure and ground state.", "The gap in r²SCAN is typically 20 to 30% too narrow, by our tests."], "structure": {"cell": {"a": 12.791, "b": 5.922, "c": 8.636, "beta": 109.54}, "sites": [["Li", "4a", 0, 0.2115, 0], ["Li", "4a", 0.154, 0.2377, 0.355], ["Li", "4a", 0.1757, 0.2658, 0.8642], ["Li", "4a", 0.3238, 0.2359, 0.194], ["Li", "4a", 0.3392, 0.2605, 0.6928], ["Si", "4a", 0.4989, 0.1714, 0.0795], ["P", "4a", 0.156, 0.4893, 0.6019], ["P", "4a", 0.3424, 0.0095, 0.9482], ["P", "4a", 0.4985, 0.4593, 0.2326]], "relaxed_in": "r²SCAN", "starting_structure": "a calculated one from the Materials Project"}, "values": {"filled_shells": {"Si 3p": {"electrons_per_atom": 2.5, "centre_eV": null, "lower_mark_eV": null, "upper_mark_eV": -2.0}, "P 3p": {"electrons_per_atom": 4.5, "centre_eV": -1.76, "lower_mark_eV": -4.2, "upper_mark_eV": -0.4}}, "shares_within_0.3_eV_of_the_valence_band_top_percent": {"P 3p": 94, "Si 3p": 1, "the rest": 5}, "shares_within_0.3_eV_of_the_conduction_band_bottom_percent": {"Si 3p": 43, "P 3p": 31, "the rest": 26}, "shares_of_the_highest_filled_state_percent": {"P 3p": 96, "the rest": 4}, "shares_of_the_lowest_empty_state_percent": {"Si 3p": 41, "P 3p": 33, "the rest": 26}}, "ground_state": {"method": "r²SCAN", "program": "our DFT code", "energy_above_hull_meV_per_atom": 33, "magnetic_order": "none"}, "notes_on_the_results": {"notes": ["Part of Si 3p lies far down, among the s bands, which pull its lower mark down to −9.7 eV, and can pull its centre too, which comes out at −4.83 eV, so neither is given as a value.", "The remaining notes are on the crystal's structure and ground state.", "The crystal lies 33 meV per atom above another structure of this formula, one from OQMD in space group P2_1/c."]}, "run_times": {"this_property": ["Our DFT code, r²SCAN single point with density of states (18 atoms, 75 k-points, 847-point k-mesh for the density of states): 27 s on 16 vCPUs (AMD EPYC)."]}}